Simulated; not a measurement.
{"formula": "MnInGaO4", "space_group": "Imma", "property": "band gap", "method": {"name": "HSE06, without phonons or spin–orbit coupling", "program": "dft", "known_error": "In our tests on eight chalcogenides of divalent manganese, HSE06 missed the measured gap by 0.3 eV on average, and was about 1 eV too narrow in the one oxide."}, "notes": ["Whether the gap is direct is judged in the zone of the magnetic cell, which is twice as large as the crystal's primitive cell and folds its bands.", "HSE06 can hold up moments and open a false gap in a compound that is really a metal, as many with one d electron or a mixed valence are.", "HSE06 with spin–orbit coupling isn't set up here for magnets.", "Spin–orbit coupling, which is left out, may change this gap.", "The remaining notes are on the crystal's structure and ground state.", "r²SCAN+U can choose the wrong magnetic order, or give one to a crystal that really has none."], "structure": {"cell": {"a": 6.041, "b": 6.292, "c": 8.705}, "sites": [["Mn", "4c", 0.25, 0.25, 0.25], ["In", "4a", 0, 0, 0], ["Ga", "4e", 0, 0.25, 0.633], ["O", "8h", 0, -0.001, 0.2484], ["O", "8i", 0.2494, 0.25, 0.9986]], "relaxed_in": "r²SCAN+U (U = 1.7 eV on Mn)", "starting_structure": "a calculated one from the Alexandria database"}, "values": {"band_gap_eV": 1.44, "gap_type": "direct", "least_direct_gap_eV": 1.44, "band_gap_with_spin_orbit_eV": null, "sizes_of_the_largest_moments_within_atomic_spheres_μB": {"Mn": 4.25}}, "ground_state": {"method": "r²SCAN+U", "program": "dft", "energy_above_hull_meV_per_atom": 52, "band_gap_eV": 0.52, "magnetic_order": "antiferromagnetic"}, "run_times": {"this_property": ["HSE06 single point with band energies (28 atoms, 24 k-points, bands at 4 k-points, spin-polarised): 75 s on 16 vCPUs (AMD EPYC)."]}}